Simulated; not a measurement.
{"material": "amorphous SiO₂/largely crystalline HfO₂ with an oxide layer of 50% Mg and 50% V, at 3.6×10¹⁴ cations/cm²", "family": "thinner and thicker dipole layers between amorphous silica and largely crystalline hafnia", "design": {"dopant": "V", "codopant": "Mg", "share": 50, "cations": 4}, "added_cations_1e14_per_cm2": {"Mg": 1.81, "V": 1.81}, "method": "Learned potentials made this structure. NEP89 quenched the two films, and PET-MAD relaxed them, and then, with every mass set to 25 u, melted the middle of the stack at 5000 K, held it at 3200 K for 4.5 ps, cooled it to 1400 K in 9 ps and then to 100 K, and relaxed it. r²SCAN at 500 eV (PAW, Γ point, dipole correction) then relaxed it for up to 12 steps, towards 0.12 eV/Å. Atoms tagged 0 stayed where the potentials put them, and those tagged 2 moved as one body. The undoped stacks' and crystalline oxides' values were calculated beforehand in the DFT code, with the same PAW files. A threshold shift is the vacuum step of a blank, which is the same stack with a layer of HfO₂, less this stack's. The blank's layer has as many cations as this one. What HSE06 adds to the blank is taken from a blank with eight. No cell was tested for whether bonds still join the silica to the hafnia.", "check_against_measurements": "At this dose the method failed its check. With La, Al and Y, mean shifts from the blank were 0.165 V off, where predicting no shift gives 0.166, though the three came out in the measured order. From the stack with no layer, which wasn't the check's zero, they were 0.05 V off. The measured values were interpolated or scaled from other doses, and the other elements and quantities are unchecked at this one. Measured with Mg alone, in other stacks: −0.2 V (Ritzenthaler et al., ICICDT 2015) and −0.5 V (Sato et al., VLSI Symposium 2008), both at unknown doses. No measured shift was compared for V.", "limits": "There is no silicon channel, gate metal or fixed charge, and the layer was put at the interface by hand. The potentials have no explicit long-range electrostatics. PET-MAD's energies favour large dipoles more than r²SCAN's do, so it probably exaggerates differences between layers. The slab's free faces can set its gap. The melt's height is fixed by an assumed volume for each oxide, which the added thickness mostly repeats.", "note": "This is one small glass. Its step scatters from glass to glass by 0.6 to 1.2 V, depending on the layer, so only the mean of many is a prediction. A state's shares are as the DFT code divides it among the atoms, and another division would give other shares.", "zero_of_the_shifts": "The blank only adds HfO₂ to HfO₂, which should shift nothing, yet its vacuum step lies 0.21 ± 0.05 V from that of the stack with no layer, for an unknown cause. So the zero of these shifts is unsure by about that much, and those from the blank were mostly more negative than the measured ones. This layer's mean shift is negative from the blank and positive from the stack with no layer, so the calculation doesn't show which way it moves a threshold.", "threshold_shift_of_all_cells_V": {"mean": -0.188, "standard_error": 0.069, "cells": 125, "mean_from_the_stack_with_no_layer": 0.022}, "r2SCAN": {"vacuum_step_hafnia_less_silica_eV": -1.924, "slab_gap_eV": 1.943, "highest_filled_state_shares": {"O": 0.96, "Si": 0.03, "Hf": 0.01, "Mg": 0.0, "V": 0.0}, "lowest_empty_state_shares": {"O": 0.26, "Si": 0.0, "Hf": 0.04, "Mg": 0.0, "V": 0.7}, "threshold_shift_V": 1.599, "largest_force_left_eV_per_angstrom": 0.078, "dopants": {"Mg": {"effective_coordination_number": 4.81, "oxygen_bond_angstrom": 2.076, "share_of_its_oxygens_on_Si": 0.5, "share_of_its_oxygens_on_Hf": 0.9}, "V": {"effective_coordination_number": 3.54, "oxygen_bond_angstrom": 1.721, "share_of_its_oxygens_on_Si": 0.12, "share_of_its_oxygens_on_Hf": 0.88}}, "Si_O_Si_bridges": 39, "oxygens_on_one_Si": 18, "O_O_bonds": 0}, "structure_from_the_learned_potentials": {"cell_angstrom": [10.5, 10.5, 28.0], "elements": "O Si O O O O Si O O O Si O O O Si O O Si O Si O Si O O O Si O Si Si O Si Si O O O O Si O O O O O Si O O O O O Si Si Si Si O O O O O O O O Si O O Si Si Si O O Si O Si O Hf O O O Hf Hf Hf O O O Hf Hf O O O Hf Hf O O Hf O O O O Hf O O Hf Hf Hf O O O O O O Hf O Hf O O O O O Hf O Hf Hf O Hf O Hf O O O O O O Hf O Hf O O O O O Hf Hf O O O O O Mg Mg O O V O V O O O", "tags": "10101111011001011011101010001011110111000010000100101010010000010110110022222221112212211212111112211222112221112121212121212121221122121211121111111111111", "positions_angstrom": [[9.427, 10.156, 14.804], [9.276, 6.598, 8.834], [1.675, 10.446, 10.596], [2.996, 5.014, 5.117], [9.522, 0.843, 10.169], [7.033, 0.915, 11.129], [9.482, 9.489, 13.316], [10.371, 0.029, 12.452], [1.563, 6.036, 6.848], [8.558, 6.043, 10.202], [0.377, 0.786, 11.075], [9.256, 2.443, 7.401], [2.486, 1.594, 8.841], [8.376, 3.218, 10.261], [8.118, 1.306, 7.29], [5.759, 3.007, 11.792], [3.192, 6.919, 11.18], [5.619, 5.34, 8.388], [4.24, 0.963, 10.915], [3.058, 0.464, 9.901], [8.087, 4.629, 12.43], [3.418, 9.474, 7.371], [4.205, 4.945, 12.383], [8.483, 7.932, 8.315], [5.66, 0.812, 13.26], [4.455, 5.193, 5.82], [5.246, 6.572, 5.457], [1.819, 4.564, 6.184], [1.705, 5.505, 16.499], [4.248, 5.209, 7.477], [3.501, 3.29, 16.163], [1.061, 3.713, 10.278], [1.472, 9.492, 15.894], [10.468, 4.638, 11.053], [0.328, 7.123, 8.78], [4.755, 8.759, 12.334], [9.391, 1.04, 15.566], [2.518, 4.431, 10.351], [0.644, 3.569, 8.688], [4.739, 2.2, 7.534], [10.146, 8.079, 6.406], [4.772, 8.794, 6.795], [5.602, 1.433, 11.722], [6.522, 4.073, 7.868], [7.016, 1.912, 6.256], [3.622, 9.763, 8.973], [6.17, 6.789, 7.915], [0.737, 6.361, 15.482], [5.922, 2.996, 6.778], [5.887, 7.631, 6.542], [8.072, 1.613, 10.11], [8.675, 8.676, 6.89], [3.943, 2.101, 15.127], [8.685, 10.321, 6.938], [0.956, 2.313, 11.148], [0.257, 4.085, 6.081], [2.465, 3.141, 6.705], [10.151, 8.031, 13.882], [2.119, 8.528, 7.224], [7.323, 1.287, 8.705], [10.026, 3.853, 7.534], [3.101, 0.407, 6.638], [5.366, 3.873, 5.518], [3.403, 7.885, 12.485], [0.922, 7.451, 7.287], [8.841, 4.617, 11.013], [6.316, 6.624, 13.35], [9.201, 5.213, 7.935], [3.714, 5.382, 10.931], [5.049, 5.343, 9.917], [3.167, 1.871, 7.386], [7.318, 8.254, 6.052], [9.701, 2.45, 21.354], [8.346, 9.453, 22.814], [3.095, 5.949, 22.824], [8.345, 5.949, 22.816], [9.714, 5.948, 21.347], [7.044, 4.197, 22.453], [9.713, 9.45, 21.345], [7.005, 5.59, 18.422], [6.357, 0.98, 17.068], [2.559, 2.367, 17.169], [1.799, 7.699, 22.454], [7.05, 7.7, 22.445], [9.431, 6.064, 19.225], [8.287, 0.713, 20.864], [5.896, 2.451, 22.882], [0.418, 2.636, 17.535], [5.988, 1.626, 15.008], [3.037, 4.192, 20.873], [7.762, 8.027, 15.14], [1.791, 0.701, 22.461], [8.032, 9.175, 12.728], [9.387, 9.348, 19.2], [4.359, 2.413, 19.243], [0.997, 4.555, 17.609], [6.321, 8.514, 13.511], [0.643, 2.45, 22.883], [5.566, 4.197, 21.069], [7.749, 0.858, 18.587], [5.416, 4.21, 18.717], [4.461, 5.95, 21.351], [0.318, 4.197, 21.071], [5.906, 5.955, 22.874], [9.22, 0.66, 17.18], [9.68, 2.504, 19.195], [3.05, 7.702, 20.87], [5.565, 0.704, 21.069], [4.449, 2.451, 21.36], [6.959, 9.401, 18.286], [3.454, 7.639, 18.658], [9.143, 3.576, 16.917], [5.907, 9.448, 22.875], [8.148, 1.87, 14.987], [5.576, 7.701, 21.057], [0.374, 1.751, 15.626], [7.044, 0.702, 22.453], [3.876, 0.015, 16.958], [4.461, 9.451, 21.353], [8.21, 7.652, 18.755], [3.087, 2.452, 22.842], [0.352, 9.461, 17.707], [8.288, 4.19, 20.865], [8.559, 4.283, 18.702], [0.654, 5.953, 22.878], [5.008, 8.058, 17.273], [3.095, 9.452, 22.825], [5.809, 9.712, 15.312], [0.317, 0.704, 21.07], [3.036, 0.713, 20.875], [1.719, 7.961, 14.608], [4.773, 3.916, 16.914], [1.792, 4.197, 22.46], [8.338, 2.451, 22.833], [9.464, 7.853, 17.098], [0.328, 7.7, 21.061], [1.213, 0.746, 18.295], [8.301, 7.702, 20.86], [3.218, 0.823, 18.764], [6.084, 4.654, 12.914], [4.218, 9.564, 19.251], [0.653, 9.447, 22.877], [7.038, 2.848, 18.813], [4.375, 5.898, 19.253], [1.688, 8.578, 18.68], [8.243, 3.831, 15.153], [2.364, 0.786, 15.732], [8.672, 5.697, 15.256], [3.451, 7.209, 14.022], [5.45, 9.657, 16.986], [2.663, 6.648, 17.101], [9.167, 7.239, 15.363], [6.326, 3.58, 14.611], [2.563, 4.449, 15.559], [2.04, 8.746, 12.805]]}, "structure_after_r2SCAN": {"cell_angstrom": [10.5, 10.5, 28.0], "elements": "O Si O O O O Si O O O Si O O O Si O O Si O Si O Si O O O Si O Si Si O Si Si O O O O Si O O O O O Si O O O O O Si Si Si Si O O O O O O O O Si O O Si Si Si O O Si O Si O Hf O O O Hf Hf Hf O O O Hf Hf O O O Hf Hf O O Hf O O O O Hf O O Hf Hf Hf O O O O O O Hf O Hf O O O O O Hf O Hf Hf O Hf O Hf O O O O O O Hf O Hf O O O O O Hf Hf O O O O O Mg Mg O O V O V O O O", "tags": "10101111011001011011101010001011110111000010000100101010010000010110110022222221112212211212111112211222112221112121212121212121221122121211121111111111111", "positions_angstrom": [[9.213, 10.224, 14.603], [9.276, 6.598, 8.834], [1.71, 10.48, 10.597], [2.996, 5.014, 5.117], [9.572, 0.879, 10.065], [7.096, 1.025, 11.125], [9.373, 9.571, 13.107], [10.35, 0.139, 12.384], [1.563, 6.036, 6.848], [8.587, 6.042, 10.222], [0.402, 0.83, 11.007], [9.256, 2.443, 7.401], [2.486, 1.594, 8.841], [8.45, 3.256, 10.256], [8.118, 1.306, 7.29], [5.775, 3.124, 11.61], [3.188, 6.942, 11.039], [5.619, 5.34, 8.388], [4.281, 1.056, 10.805], [3.082, 0.479, 9.878], [8.195, 4.603, 12.49], [3.418, 9.474, 7.371], [4.08, 4.957, 12.353], [8.483, 7.932, 8.315], [5.604, 0.911, 13.117], [4.455, 5.193, 5.82], [5.246, 6.572, 5.457], [1.819, 4.564, 6.184], [1.489, 5.629, 16.211], [4.248, 5.209, 7.477], [3.322, 3.479, 15.803], [1.083, 3.733, 10.251], [1.359, 9.647, 15.572], [10.539, 4.678, 11.072], [0.328, 7.123, 8.78], [4.597, 8.944, 12.109], [9.253, 1.192, 15.199], [2.543, 4.426, 10.252], [0.644, 3.569, 8.688], [4.739, 2.2, 7.534], [10.146, 8.079, 6.406], [4.772, 8.794, 6.795], [5.624, 1.542, 11.6], [6.522, 4.073, 7.868], [7.016, 1.912, 6.256], [3.622, 9.763, 8.973], [6.17, 6.789, 7.915], [0.507, 6.46, 15.196], [5.922, 2.996, 6.778], [5.887, 7.631, 6.542], [8.128, 1.658, 10.071], [8.675, 8.676, 6.89], [3.828, 2.327, 14.771], [8.685, 10.321, 6.938], [0.977, 2.349, 11.126], [0.257, 4.085, 6.081], [2.465, 3.141, 6.705], [10.024, 8.125, 13.643], [2.119, 8.528, 7.224], [7.323, 1.287, 8.705], [10.026, 3.853, 7.534], [3.101, 0.407, 6.638], [5.366, 3.873, 5.518], [3.322, 7.974, 12.301], [0.922, 7.451, 7.287], [8.915, 4.635, 11.038], [6.283, 6.784, 12.825], [9.201, 5.213, 7.935], [3.68, 5.402, 10.869], [5.08, 5.346, 9.935], [3.167, 1.871, 7.386], [7.318, 8.254, 6.052], [9.502, 2.68, 20.985], [8.147, 9.684, 22.446], [2.896, 6.18, 22.455], [8.146, 6.179, 22.447], [9.514, 6.179, 20.978], [6.845, 4.427, 22.084], [9.514, 9.681, 20.976], [6.853, 5.828, 18.066], [6.264, 1.227, 16.715], [2.393, 2.524, 16.796], [1.6, 7.929, 22.085], [6.851, 7.93, 22.076], [9.259, 6.286, 18.861], [8.088, 0.944, 20.495], [5.697, 2.682, 22.513], [0.244, 2.756, 17.165], [5.907, 1.9, 14.782], [2.838, 4.422, 20.504], [7.593, 8.122, 14.775], [1.592, 0.932, 22.092], [7.971, 9.294, 12.403], [9.206, 9.577, 18.842], [4.192, 2.644, 18.878], [0.811, 4.691, 17.343], [6.249, 8.661, 13.179], [0.444, 2.68, 22.515], [5.367, 4.427, 20.7], [7.619, 1.115, 18.238], [5.258, 4.442, 18.354], [4.262, 6.18, 20.983], [0.118, 4.427, 20.702], [5.706, 6.185, 22.505], [9.091, 0.913, 16.838], [9.474, 2.698, 18.828], [2.851, 7.932, 20.501], [5.366, 0.934, 20.7], [4.25, 2.681, 20.992], [6.786, 9.626, 17.954], [3.244, 7.834, 18.297], [9.015, 3.698, 16.503], [5.708, 9.678, 22.506], [8.062, 2.03, 14.544], [5.377, 7.932, 20.689], [0.25, 1.867, 15.244], [6.845, 0.933, 22.084], [3.777, 0.253, 16.598], [4.262, 9.682, 20.984], [8.015, 7.845, 18.4], [2.888, 2.683, 22.473], [0.174, 9.662, 17.353], [8.089, 4.421, 20.496], [8.424, 4.5, 18.263], [0.455, 6.183, 22.509], [4.795, 8.232, 16.952], [2.896, 9.683, 22.457], [5.731, 9.782, 15.062], [0.118, 0.934, 20.701], [2.837, 0.944, 20.506], [1.628, 8.021, 14.414], [4.558, 4.147, 16.576], [1.593, 4.427, 22.091], [8.139, 2.682, 22.464], [9.282, 8.067, 16.772], [0.129, 7.931, 20.692], [1.056, 0.916, 17.977], [8.102, 7.932, 20.491], [3.062, 1.048, 18.383], [6.014, 4.801, 12.68], [4.0, 9.768, 18.892], [0.454, 9.677, 22.508], [6.887, 3.103, 18.442], [4.195, 6.118, 18.893], [1.459, 8.712, 18.315], [8.301, 4.008, 14.543], [2.266, 0.943, 15.32], [8.473, 5.834, 15.174], [3.429, 7.374, 13.862], [5.319, 9.808, 16.686], [2.456, 6.817, 16.724], [9.01, 7.36, 15.096], [6.257, 3.83, 14.4], [2.319, 4.596, 15.23], [1.879, 8.696, 12.57]]}, "run_times": ["melt and quench of 2 cells with the learned potential PET-MAD, 64 runs (155 atoms): 1,816 to 5,618 s each on 4 vCPUs (AMD EPYC, Intel Xeon).", "r²SCAN relaxation, 128 runs (155 atoms): 90 to 798 s each on 16 vCPUs (AMD EPYC, Intel Xeon).", "HSE06 single point, 4 runs (155 atoms): 434 to 780 s each on 16 vCPUs (AMD EPYC)."]}